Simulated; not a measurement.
{"formula": "Pd5Ge", "space_group": "Cmmm", "property": "plasma frequency and Fermi velocity", "method": {"name": "r²SCAN", "program": "The DFT code and BoltzTraP2 26.3.1", "known_error": "In our tests on 28 metals, its plasma frequencies missed the measured ones by 13% in the median and were mostly too high, most of all in the magnets Fe and FeSn, at 1.7 and 2.6 times the measured."}, "notes": ["BoltzTraP2 interpolated the bands from 980 irreducible k-points. The sums over the Fermi surface are at 300 K, without spin–orbit coupling. The plasma frequency is Drude's, unscreened. All electrons are taken to have one mean free path λ, which isn't calculated. Correlations that make electrons heavier are left out."], "structure": {"cell": {"a": 4.055, "b": 10.764, "c": 4.074}, "sites": [["Pd", "2a", 0, 0, 0], ["Pd", "4i", 0, 0.3387, 0], ["Pd", "4j", 0, 0.1605, 0.5], ["Ge", "2c", 0.5, 0, 0.5]], "relaxed_in": "r²SCAN", "starting_structure": "a calculated one from the Alexandria database"}, "values": {"plasma_frequency_eV": 4.39, "rms_fermi_velocity_1e5_m_per_s": 4.62, "resistivity_times_mean_free_path_1e-16_ohm_m2": 12.6, "lowest_plasma_frequency_eV": 2.72, "highest_plasma_frequency_eV": 5.45, "resistivity_times_mean_free_path_along_best_axis_1e-16_ohm_m2": 8.23, "resistivity_times_mean_free_path_along_worst_axis_1e-16_ohm_m2": 29.8}, "ground_state": {"method": "r²SCAN", "program": "dft", "energy_above_hull_meV_per_atom": 66, "magnetic_order": "none"}, "notes_on_the_results": {"notes": ["The plasma frequency is 5.45 eV along a, 4.54 along b and 2.72 along c, with a root mean square of 4.39. On their own k-mesh, these sums have 0.51 states per eV and atom at the Fermi level.", "The resistivity times λ is 8.23 × 10⁻¹⁶ Ω m² along a, 11.9 along b and 29.8 along c, with a harmonic mean of 12.6.", "The remaining notes are on the crystal's structure and ground state.", "The crystal lies 66 meV per atom above another structure of this formula, one from the Materials Project in space group C2/m."]}, "run_times": {"this_property": ["r²SCAN single point with band energies, 3 runs (6 atoms, 480 k-points): from 16 s (bands at 156 k-points) to 25 s (bands at 320 k-points) on 4 vCPUs (AMD EPYC), summing to 64 s.", "r²SCAN single point with band energies, 2 runs (6 atoms, 480 k-points): 7 s (bands at 375 k-points) and 10 s (bands at 980 k-points) on 16 vCPUs (AMD EPYC).", "BoltzTraP2, band interpolation and Boltzmann transport, 3 runs (6 atoms): from 7 s (6 bands, 156 irreducible k-points) to 9 s (5 bands, 980 irreducible k-points) on 4 vCPUs (Intel Xeon), summing to 23 s.", "Together these used 10 vCPU-minutes."]}}